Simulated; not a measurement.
{"material": "amorphous SiO₂/largely crystalline HfO₂ with an oxide layer of 75% Th and 25% Mg", "family": "dipole layers between amorphous silica and largely crystalline hafnia", "design": {"dopant": "Th", "codopant": "Mg", "share": 25}, "added_cations_1e14_per_cm2": {"Mg": 1.81, "Th": 5.44}, "method": "Learned potentials made this structure. NEP89 quenched the two films, and PET-MAD relaxed them, and then, with every mass set to 25 u, melted the middle of the stack at 5000 K, held it at 3200 K for 4.5 ps, cooled it to 1400 K in 9 ps and then to 100 K, and relaxed it. r²SCAN at 500 eV (PAW, Γ point, dipole correction) then relaxed it for up to 12 steps, towards 0.12 eV/Å. Atoms tagged 0 stayed where the potentials put them, and those tagged 2 moved as one body. The undoped stacks' and crystalline oxides' values were calculated beforehand in the DFT code, with the same PAW files. A threshold shift is the vacuum step of a blank, which is the same stack with a layer of HfO₂, less this stack's.", "check_against_measurements": "This method missed its check: for six elements, differences between mean shifts were 0.32 V off, where 0.25 was allowed and predicting no change gives 0.44. That supports a large change's direction, and not its size. The other quantities are unchecked. No measured shift was compared for Th.", "limits": "There is no silicon channel, gate metal or fixed charge, and the layer was put at the interface by hand. The potentials have no explicit long-range electrostatics. PET-MAD's energies favour large dipoles more than r²SCAN's do, so it probably exaggerates differences between layers. The slab's free faces can set its gap. The melt's height is fixed by an assumed volume for each oxide, which the added thickness mostly repeats.", "note": "This is one small glass. Its step scatters from glass to glass by 0.6 to 1.2 V, depending on the layer, so only the mean of many is a prediction. A state's shares are as the DFT code divides it among the atoms, and another division would give other shares.", "zero_of_the_shifts": "The blank only adds HfO₂ to HfO₂, which should shift nothing, yet its vacuum step lies 0.26 ± 0.05 V from that of the stack with no layer, for an unknown cause. So the zero of these shifts is unsure by about that much, and those from the blank were mostly more negative than the measured ones.", "threshold_shift_of_all_cells_V": {"mean": -0.426, "standard_error": 0.066, "cells": 126, "mean_from_the_stack_with_no_layer": -0.151}, "r2SCAN": {"vacuum_step_hafnia_less_silica_eV": 0.049, "slab_gap_eV": 3.602, "highest_filled_state_shares": {"O": 0.93, "Si": 0.0, "Hf": 0.04, "Th": 0.02, "Mg": 0.0}, "lowest_empty_state_shares": {"O": 0.59, "Si": 0.4, "Hf": 0.0, "Th": 0.01, "Mg": 0.0}, "threshold_shift_V": -1.744, "largest_force_left_eV_per_angstrom": 0.146, "dopants": {"Mg": {"effective_coordination_number": 4.53, "oxygen_bond_angstrom": 2.022, "share_of_its_oxygens_on_Si": 0.4, "share_of_its_oxygens_on_Hf": 0.8}, "Th": {"effective_coordination_number": 5.87, "oxygen_bond_angstrom": 2.35, "share_of_its_oxygens_on_Si": 0.5, "share_of_its_oxygens_on_Hf": 0.62}}, "Si_O_Si_bridges": 38, "oxygens_on_one_Si": 19, "O_O_bonds": 0}, "structure_from_the_learned_potentials": {"cell_angstrom": [10.5, 10.5, 29.0], "elements": "O O O O O Si Si O O O O O O O Si O O Si O O O Si Si Si Si O O Si O O O Si O Si O O O O O O O Si O O O Si O Si O O Si Si O O Si O Si O O Si Si O O O Si O Si O O Si O Si O O O O Hf Hf O Hf Hf O O O O O O O O Hf O O Hf Hf O Hf O Hf Hf O O O Hf O Hf Hf O Hf O Hf O O O O Hf O Hf Hf O Hf O Hf O Hf O O O O O O O O O O O O O O O Hf Hf Hf O O Th O Th O O Mg Th O O O Th Th O O O O Th O O O O Mg", "tags": "0001000011000001111000010111010011111001001001101011111011010011100111102112122122111112222121222111112112221121221212221112111222121122212121121111111111111111111111", "positions_angstrom": [[8.595, 2.858, 5.024], [7.49, 2.323, 7.334], [4.572, 2.184, 7.619], [4.423, 1.858, 18.087], [8.938, 7.068, 8.276], [7.246, 3.088, 5.925], [4.482, 1.883, 6.03], [7.182, 4.684, 6.208], [7.903, 3.699, 12.452], [3.26, 0.794, 9.506], [0.291, 10.341, 7.689], [3.583, 8.041, 5.572], [9.866, 8.601, 5.983], [5.073, 6.066, 6.136], [10.054, 2.414, 5.626], [8.742, 5.857, 10.413], [10.21, 3.671, 11.266], [4.191, 1.986, 9.138], [3.367, 4.959, 9.79], [5.875, 2.416, 5.346], [7.478, 7.368, 6.174], [3.532, 6.531, 6.176], [8.811, 2.454, 8.256], [5.98, 8.958, 10.752], [6.568, 6.095, 6.711], [8.907, 3.842, 9.042], [2.084, 9.018, 10.169], [4.401, 4.442, 10.988], [2.935, 6.519, 7.697], [0.2, 7.619, 15.049], [10.207, 0.818, 5.288], [3.209, 9.513, 6.16], [0.36, 7.776, 18.304], [8.59, 10.228, 11.506], [8.997, 1.261, 11.825], [4.743, 2.912, 10.249], [8.963, 1.154, 9.134], [2.65, 5.409, 5.363], [6.499, 6.269, 8.332], [5.776, 5.241, 11.053], [4.184, 0.282, 5.784], [2.167, 3.931, 5.904], [0.79, 5.368, 9.393], [8.343, 9.506, 7.801], [10.048, 2.59, 7.236], [7.739, 6.676, 9.349], [6.894, 1.237, 14.35], [9.527, 10.202, 8.698], [8.776, 0.252, 15.799], [0.786, 3.398, 5.2], [9.24, 2.804, 12.348], [3.915, 7.723, 12.822], [9.636, 9.593, 10.198], [4.878, 9.302, 9.606], [9.604, 6.47, 14.714], [2.064, 4.099, 7.538], [3.28, 9.6, 9.339], [2.594, 7.191, 12.083], [1.741, 9.798, 5.564], [9.902, 4.672, 10.032], [8.673, 8.107, 7.007], [3.147, 9.31, 7.762], [8.96, 9.044, 12.489], [2.376, 8.104, 16.494], [9.496, 10.262, 17.172], [3.262, 2.797, 5.499], [2.335, 5.307, 8.609], [7.01, 7.724, 10.355], [7.02, 10.188, 10.986], [7.128, 0.18, 15.494], [7.465, 3.274, 16.672], [0.245, 10.005, 6.099], [4.02, 2.678, 23.909], [1.082, 9.593, 13.09], [2.066, 0.888, 18.413], [1.578, 2.677, 23.97], [9.024, 1.101, 19.913], [2.728, 4.426, 23.544], [9.228, 7.926, 21.955], [4.101, 4.879, 14.392], [0.139, 6.176, 22.445], [9.268, 9.681, 23.905], [2.804, 7.243, 18.77], [0.5, 9.889, 16.718], [4.814, 6.239, 16.123], [8.591, 9.232, 18.06], [9.724, 1.225, 17.968], [9.268, 2.68, 23.908], [6.826, 2.678, 23.962], [2.727, 0.926, 23.543], [6.508, 0.929, 22.144], [8.004, 3.061, 19.515], [7.974, 4.428, 23.536], [4.172, 4.234, 19.798], [1.578, 9.674, 23.968], [0.141, 2.678, 22.439], [9.23, 0.934, 21.952], [1.355, 2.78, 18.808], [3.208, 1.775, 16.483], [7.216, 0.732, 19.384], [8.028, 6.593, 15.156], [9.922, 2.718, 13.819], [2.727, 7.925, 23.545], [2.413, 5.343, 15.255], [1.915, 9.186, 18.294], [5.389, 6.178, 22.435], [6.503, 4.429, 22.146], [7.974, 7.927, 23.537], [10.074, 9.772, 20.231], [1.518, 9.214, 14.963], [3.98, 0.929, 21.958], [2.604, 4.404, 18.473], [6.827, 6.179, 23.961], [4.02, 9.681, 23.915], [9.47, 7.854, 19.638], [3.979, 7.932, 21.958], [4.317, 7.985, 19.757], [7.977, 0.929, 23.535], [1.256, 0.927, 22.154], [0.143, 9.676, 22.438], [4.95, 6.108, 20.322], [9.228, 4.608, 19.782], [3.992, 9.61, 18.07], [5.39, 2.678, 22.436], [2.639, 9.534, 20.161], [4.268, 2.991, 15.327], [10.434, 2.673, 20.301], [1.254, 4.429, 22.158], [1.58, 6.176, 23.976], [4.023, 6.178, 23.912], [5.869, 7.812, 18.156], [6.828, 9.679, 23.963], [2.758, 2.606, 20.22], [8.246, 6.218, 18.977], [9.225, 4.434, 21.953], [3.976, 4.432, 21.955], [9.268, 6.177, 23.917], [5.625, 4.319, 18.33], [1.256, 7.922, 22.156], [3.736, 0.761, 19.819], [5.389, 9.679, 22.44], [6.44, 2.366, 18.348], [2.952, 0.097, 15.576], [6.505, 7.929, 22.146], [0.545, 8.097, 11.746], [3.779, 4.208, 12.446], [1.516, 5.986, 17.093], [6.211, 4.64, 14.473], [9.565, 6.285, 13.092], [6.562, 9.669, 18.467], [4.64, 8.552, 16.11], [5.065, 8.598, 12.021], [6.586, 9.184, 15.283], [5.318, 2.594, 20.299], [9.718, 2.957, 15.961], [7.19, 5.758, 12.794], [6.419, 0.625, 16.941], [3.384, 8.549, 14.118], [1.42, 2.689, 16.618], [10.433, 6.19, 20.376], [6.745, 5.808, 17.034], [10.077, 5.172, 15.645], [10.369, 4.2, 18.164], [4.874, 6.556, 13.421], [5.286, 9.755, 20.297], [6.236, 2.828, 15.034]]}, "structure_after_r2SCAN": {"cell_angstrom": [10.5, 10.5, 29.0], "elements": "O O O O O Si Si O O O O O O O Si O O Si O O O Si Si Si Si O O Si O O O Si O Si O O O O O O O Si O O O Si O Si O O Si Si O O Si O Si O O Si Si O O O Si O Si O O Si O Si O O O O Hf Hf O Hf Hf O O O O O O O O Hf O O Hf Hf O Hf O Hf Hf O O O Hf O Hf Hf O Hf O Hf O O O O Hf O Hf Hf O Hf O Hf O Hf O O O O O O O O O O O O O O O Hf Hf Hf O O Th O Th O O Mg Th O O O Th Th O O O O Th O O O O Mg", "tags": "0001000011000001111000010111010011111001001001101011111011010011100111102112122122111112222121222111112112221121221212221112111222121122212121121111111111111111111111", "positions_angstrom": [[8.595, 2.858, 5.024], [7.49, 2.323, 7.334], [4.572, 2.184, 7.619], [5.088, 1.747, 17.797], [8.938, 7.068, 8.276], [7.246, 3.088, 5.925], [4.482, 1.883, 6.03], [7.182, 4.684, 6.208], [8.115, 3.589, 12.671], [3.373, 0.803, 9.544], [0.291, 10.341, 7.689], [3.583, 8.041, 5.572], [9.866, 8.601, 5.983], [5.073, 6.066, 6.136], [10.054, 2.414, 5.626], [8.793, 5.841, 10.389], [10.282, 3.641, 11.177], [4.299, 1.989, 9.154], [3.459, 4.93, 9.726], [5.875, 2.416, 5.346], [7.478, 7.368, 6.174], [3.532, 6.531, 6.176], [8.811, 2.454, 8.256], [6.138, 9.036, 10.65], [6.568, 6.095, 6.711], [8.92, 3.864, 9.009], [2.299, 8.974, 10.184], [4.655, 4.503, 10.855], [2.935, 6.519, 7.697], [0.696, 7.661, 14.486], [10.207, 0.818, 5.288], [3.209, 9.513, 6.16], [0.925, 7.649, 18.015], [8.771, 10.2, 11.504], [9.23, 1.227, 11.774], [4.955, 2.95, 10.168], [8.948, 1.15, 9.122], [2.65, 5.409, 5.363], [6.499, 6.269, 8.332], [6.058, 5.284, 10.855], [4.184, 0.282, 5.784], [2.167, 3.931, 5.904], [0.82, 5.389, 9.375], [8.343, 9.506, 7.801], [10.048, 2.59, 7.236], [7.745, 6.634, 9.346], [7.374, 1.093, 14.061], [9.527, 10.202, 8.698], [9.285, -0.078, 15.433], [0.786, 3.398, 5.2], [9.469, 2.741, 12.34], [4.188, 7.637, 12.664], [9.755, 9.59, 10.168], [5.072, 9.399, 9.466], [10.106, 6.452, 14.477], [2.064, 4.099, 7.538], [3.429, 9.621, 9.322], [2.876, 7.062, 11.966], [1.741, 9.798, 5.564], [9.942, 4.67, 9.996], [8.673, 8.107, 7.007], [3.147, 9.31, 7.762], [9.162, 9.0, 12.464], [2.838, 8.106, 16.327], [9.982, 10.145, 16.863], [3.262, 2.797, 5.499], [2.335, 5.307, 8.609], [7.143, 7.78, 10.306], [7.203, 10.217, 10.969], [7.638, 0.009, 15.169], [8.125, 3.157, 16.312], [0.245, 10.005, 6.099], [4.778, 2.573, 23.603], [1.451, 9.76, 12.96], [2.666, 0.807, 18.221], [2.336, 2.572, 23.663], [9.709, 1.014, 19.598], [3.485, 4.322, 23.238], [9.986, 7.821, 21.649], [4.538, 4.845, 14.296], [0.897, 6.071, 22.139], [10.026, 9.577, 23.599], [3.361, 7.204, 18.613], [1.026, 9.823, 16.538], [5.109, 6.192, 16.024], [9.165, 9.097, 17.819], [10.171, 1.137, 17.584], [10.026, 2.576, 23.602], [7.584, 2.574, 23.656], [3.484, 0.821, 23.237], [7.265, 0.824, 21.838], [8.718, 2.958, 19.153], [8.731, 4.323, 23.23], [4.91, 4.129, 19.524], [2.336, 9.57, 23.662], [0.899, 2.573, 22.133], [9.988, 0.83, 21.645], [2.102, 2.725, 18.58], [3.895, 1.741, 16.189], [7.892, 0.638, 19.124], [8.542, 6.665, 14.924], [10.374, 2.671, 13.674], [3.485, 7.82, 23.239], [2.794, 5.169, 15.009], [2.415, 9.148, 18.198], [6.147, 6.074, 22.129], [7.261, 4.324, 21.839], [8.732, 7.823, 23.231], [10.866, 9.67, 19.833], [1.995, 9.279, 14.777], [4.738, 0.824, 21.651], [3.343, 4.346, 18.232], [7.585, 6.074, 23.655], [4.778, 9.576, 23.609], [10.076, 7.728, 19.358], [4.736, 7.828, 21.652], [4.948, 7.898, 19.494], [8.734, 0.824, 23.229], [2.013, 0.823, 21.847], [0.9, 9.571, 22.132], [5.667, 6.02, 20.006], [9.895, 4.518, 19.503], [4.516, 9.538, 17.872], [6.147, 2.573, 22.13], [3.308, 9.473, 20.004], [4.931, 2.934, 15.006], [11.133, 2.569, 19.998], [2.011, 4.324, 21.852], [2.338, 6.071, 23.67], [4.781, 6.074, 23.606], [6.446, 7.748, 17.842], [7.586, 9.574, 23.657], [3.493, 2.53, 19.98], [8.877, 6.094, 18.702], [9.982, 4.33, 21.646], [4.734, 4.328, 21.649], [10.026, 6.073, 23.61], [6.306, 4.184, 18.007], [2.013, 7.818, 21.85], [4.407, 0.652, 19.55], [6.147, 9.574, 22.133], [7.135, 2.237, 18.004], [3.546, 0.067, 15.324], [7.263, 7.825, 21.84], [0.821, 8.117, 11.819], [4.163, 4.239, 12.352], [2.228, 5.949, 16.96], [6.694, 4.824, 14.496], [9.941, 6.142, 12.87], [7.203, 9.567, 18.235], [5.084, 8.527, 15.898], [5.187, 8.654, 11.866], [6.976, 9.063, 14.885], [6.062, 2.5, 19.993], [10.379, 3.002, 15.819], [7.543, 5.854, 12.736], [7.038, 0.428, 16.673], [3.699, 8.432, 13.976], [2.111, 2.609, 16.406], [11.11, 6.088, 20.074], [7.233, 5.774, 16.771], [10.59, 5.27, 15.506], [11.098, 4.151, 17.917], [5.264, 6.556, 13.25], [5.992, 9.637, 19.988], [6.986, 2.881, 14.456]]}, "run_times": ["melt and quench of 2 cells with the learned potential PET-MAD, 64 runs (166 atoms): 3,061 to 6,061 s each on 4 vCPUs (AMD EPYC, Intel Xeon).", "r²SCAN relaxation, 127 runs (166 atoms): 162 to 914 s each on 16 vCPUs (AMD EPYC, Intel Xeon).", "HSE06 single point, 4 runs (166 atoms): 492 to 948 s each on 16 vCPUs (AMD EPYC, Intel Xeon)."]}